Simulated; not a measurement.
{"series": "H on C's site in diamond, at each charge, as a scatterer of heat", "what_changes": "the charge", "about": "These values are gathered from the members' own records, and the series may have further members that aren't given here. A pair of members is compared in the methods that have both. The methods disagree on it if two put it in opposite orders, each by more than any stated margin, and it's otherwise too close to tell if one is within that margin. Signs are counted likewise. A percentage is null where the mean size is within the margin. Agreement between methods doesn't show that they're right.", "quantities": [{"quantity": "the thermal resistivity that 1e20 defects per cm³ add at 300 K, in m K/kW", "methods_and_checks": ["Each value is from VASP's force constants in that method, our T-matrix for one defect, and phono3py's Boltzmann equation, with our own sum over the three lowest branches. HSE06 and PBEsol take part of their force constants from r²SCAN, so the three aren't independent. Scattering by free carriers is left out, and for dopants that give them the measured added resistivity is typically four times r²SCAN's. For other impurities r²SCAN's is typically off by a factor of 1.6, either way. Both missed our pass mark of 1.5. Defects nearly always lower the conductivity, so the tally of signs says little here."], "members": [{"member": "a charge of +1", "note": "In r²SCAN the guest has moved 0.6 Å off the site of the C that it replaces, so it isn't a plain substitution.", "r²SCAN": 1.17, "HSE06": 1.08, "PBEsol": 1.15}, {"member": "a charge of 0", "note": "In r²SCAN the guest has moved 0.6 Å off the site of the C that it replaces, so it isn't a plain substitution.", "r²SCAN": 1.09, "HSE06": 1.01, "PBEsol": 1.58}, {"member": "a charge of −1", "note": "In r²SCAN the guest has moved 0.6 Å off the site of the C that it replaces, so it isn't a plain substitution.", "r²SCAN": 0.959, "HSE06": 0.806, "PBEsol": 0.873}], "agreement": {"all methods": {"on_each_member's_sign": {"agree": 3, "disagree": 0}, "on_each_pair's_order": {"agree": 2, "disagree": 1}}, "HSE06 against r²SCAN": {"on_each_member's_sign": {"agree": 3, "disagree": 0}, "on_each_pair's_order": {"agree": 3, "disagree": 0}, "mean_difference": -0.108, "mean_absolute_difference_as_percent_of_the_mean_size": 10.0, "mean_absolute_difference_in_changes_between_members_as_percent_of_their_mean_size": 34.6}, "PBEsol against r²SCAN": {"on_each_member's_sign": {"agree": 3, "disagree": 0}, "on_each_pair's_order": {"agree": 2, "disagree": 1}, "mean_difference": 0.128, "mean_absolute_difference_as_percent_of_the_mean_size": 18.5, "mean_absolute_difference_in_changes_between_members_as_percent_of_their_mean_size": 273.0}}}, {"quantity": "the fall in the conductivity, as a mean over directions, at 300 K with 1e20 defects per cm³, in per cent", "methods_and_checks": ["Each value is from VASP's force constants in that method, our T-matrix for one defect, and phono3py's Boltzmann equation, with our own sum over the three lowest branches. HSE06 and PBEsol take part of their force constants from r²SCAN, so the three aren't independent. Scattering by free carriers is left out, and for dopants that give them the measured added resistivity is typically four times r²SCAN's. For other impurities r²SCAN's is typically off by a factor of 1.6, either way. Both missed our pass mark of 1.5. Defects nearly always lower the conductivity, so the tally of signs says little here."], "members": [{"member": "a charge of +1", "note": "In r²SCAN the guest has moved 0.6 Å off the site of the C that it replaces, so it isn't a plain substitution.", "r²SCAN": 72.6, "HSE06": 73.1, "PBEsol": 71.8}, {"member": "a charge of 0", "note": "In r²SCAN the guest has moved 0.6 Å off the site of the C that it replaces, so it isn't a plain substitution.", "r²SCAN": 71.0, "HSE06": 71.7, "PBEsol": 77.8}, {"member": "a charge of −1", "note": "In r²SCAN the guest has moved 0.6 Å off the site of the C that it replaces, so it isn't a plain substitution.", "r²SCAN": 68.4, "HSE06": 67.0, "PBEsol": 66.0}], "agreement": {"margin": 1.0, "all methods": {"on_each_member's_sign": {"agree": 3, "disagree": 0}, "on_each_pair's_order": {"agree": 2, "disagree": 1}}, "HSE06 against r²SCAN": {"on_each_member's_sign": {"agree": 3, "disagree": 0}, "on_each_pair's_order": {"agree": 3, "disagree": 0}, "mean_difference": -0.0667, "mean_absolute_difference_as_percent_of_the_mean_size": 1.2, "mean_absolute_difference_in_changes_between_members_as_percent_of_their_mean_size": 50.0}, "PBEsol against r²SCAN": {"on_each_member's_sign": {"agree": 3, "disagree": 0}, "on_each_pair's_order": {"agree": 2, "disagree": 1}, "mean_difference": 1.2, "mean_absolute_difference_as_percent_of_the_mean_size": 4.7, "mean_absolute_difference_in_changes_between_members_as_percent_of_their_mean_size": 219.0}}}, {"quantity": "the guest's mean stiffness against being moved alone, as a change in per cent from that of the atom that it replaces", "methods_and_checks": ["Each value is from VASP's force constants in that method, our T-matrix for one defect, and phono3py's Boltzmann equation, with our own sum over the three lowest branches. HSE06 and PBEsol take part of their force constants from r²SCAN, so the three aren't independent. Scattering by free carriers is left out, and for dopants that give them the measured added resistivity is typically four times r²SCAN's. For other impurities r²SCAN's is typically off by a factor of 1.6, either way. Both missed our pass mark of 1.5."], "members": [{"member": "a charge of +1", "note": "In r²SCAN the guest has moved 0.6 Å off the site of the C that it replaces, so it isn't a plain substitution.", "r²SCAN": -62.0, "HSE06": -63.0, "PBEsol": -64.0}, {"member": "a charge of 0", "note": "In r²SCAN the guest has moved 0.6 Å off the site of the C that it replaces, so it isn't a plain substitution.", "r²SCAN": -68.0, "HSE06": -69.0, "PBEsol": -67.0}, {"member": "a charge of −1", "note": "In r²SCAN the guest has moved 0.6 Å off the site of the C that it replaces, so it isn't a plain substitution.", "r²SCAN": -67.0, "HSE06": -68.0, "PBEsol": -69.0}], "agreement": {"margin": 2.0, "all methods": {"on_each_member's_sign": {"agree": 3, "disagree": 0}, "on_each_pair's_order": {"agree": 2, "disagree": 0, "too_close_to_tell": 1}}, "HSE06 against r²SCAN": {"on_each_member's_sign": {"agree": 3, "disagree": 0}, "on_each_pair's_order": {"agree": 2, "disagree": 0, "too_close_to_tell": 1}, "mean_difference": -1.0, "mean_absolute_difference_as_percent_of_the_mean_size": 1.5, "mean_absolute_difference_in_changes_between_members_as_percent_of_their_mean_size": 0.0}, "PBEsol against r²SCAN": {"on_each_member's_sign": {"agree": 3, "disagree": 0}, "on_each_pair's_order": {"agree": 2, "disagree": 0, "too_close_to_tell": 1}, "mean_difference": -1.0, "mean_absolute_difference_as_percent_of_the_mean_size": 2.5, "mean_absolute_difference_in_changes_between_members_as_percent_of_their_mean_size": 50.0}}}]}